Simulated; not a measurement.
{"formula": "Cu2AsCl6", "space_group": "C2/c", "property": "orbital make-up of the electronic states", "method": {"name": "r²SCAN+U+rVV10 (U = 3 eV on Cu), with Löwdin's projections of the states", "program": "our DFT code", "known_error": "In our tests on eleven compounds of Cr to Ni, VASP's U, which acts on other orbitals than our DFT code's, gave the d states 1 to 9 points more of the valence edge, in one made the lowest empty state another band's, and moved the d states' centre up by up to 0.4 eV and the anion's p down by up to 0.6 in the five where those were compared, while another choice of orbitals often changes a share by 10 to 60% of itself."}, "notes": ["Our DFT code projects the states on free atoms' orbitals, made orthogonal by Löwdin's method, and our own script averages over energy, so counts and shares are approximate.", "A shell's centre is the mean energy of the middle 80% of its filled states, over all its element's atoms, and its marks are the means around their 10% and 90% points. Its count includes its share of the bonds, so a formally empty shell has one too.", "Energies are from the Fermi level, and states are counted down to −12 eV, or −17 for As 4s, As 4p and Cl 3p. A shell may have gaps between its marks, so its centre is a mean and needn't be a level. Weight in a distant band can pull a mark far out, and the centre too.", "The U lowers the filled states of the shell that it acts on and raises the empty ones, so these figures depend on its size.", "Densities of states are of both spins, and are converged to about 5%, except beside narrow peaks and in dips. Those at the Fermi level are averaged over about 0.1 eV, so beside a steep edge they take in its tail.", "The rest of the states lies in shells that aren't named, such as most elements' outer s, or in no orbital, as between the atoms. Most metals' empty p shells aren't projected on, so their neighbours' counts and shares take in part of that weight.", "The remaining notes are on the crystal's structure and ground state.", "r²SCAN+U+rVV10 can choose the wrong magnetic order, or give one to a crystal that really has none."], "caution": "The crystal's structure or ground state is in some doubt; see the notes after the results.", "structure": {"cell": {"a": 12.594, "b": 11.205, "c": 6.337, "beta": 107.2}, "sites": [["Cu", "8f", 0.203, 0.0711, 0.4053], ["As", "4e", 0, 0.3823, 0.25], ["Cl", "8f", 0.1108, 0.2546, 0.1523], ["Cl", "8f", 0.1291, 0.398, 0.6429], ["Cl", "8f", 0.1228, -0.0732, 1.1653]], "relaxed_in": "r²SCAN+U+rVV10 (U = 3 eV on Cu)", "starting_structure": "a calculated one from the Alexandria database"}, "values": {"filled_shells": {"Cu 3d": {"electrons_per_atom": 9.6, "centre_eV": -2.78, "lower_mark_eV": -4.4, "upper_mark_eV": -1.2}, "As 4s": {"electrons_per_atom": 1.6, "centre_eV": -9.17, "lower_mark_eV": -12.1, "upper_mark_eV": -1.6}, "As 4p": {"electrons_per_atom": 2.2, "centre_eV": null, "lower_mark_eV": null, "upper_mark_eV": -2.7}, "Cl 3p": {"electrons_per_atom": 5.4, "centre_eV": -3.23, "lower_mark_eV": -5.4, "upper_mark_eV": -1.2}}, "states_at_the_fermi_level_per_eV_per_atom": 0.36, "mean_states_per_eV_per_atom_in_ranges_from_the_fermi_level": {"−1.5 to 0 eV": 0.62, "−0.3 to 0 eV": 0.32, "0 to 0.3 eV": 0.37, "0 to 1.5 eV": 0.075}, "shares_at_the_fermi_level_percent": {"Cu 3d": 57, "Cl 3p": 39, "As 4p": 1, "the rest": 3}, "states_at_the_fermi_level_per_eV_per_atom_of_its_element": {"Cu 3d": 0.92, "As 4s": 0.004, "As 4p": 0.024, "Cl 3p": 0.21}}, "ground_state": {"method": "r²SCAN+U+rVV10", "program": "our DFT code", "energy_above_hull_meV_per_atom": 91, "magnetic_order": "ferromagnetic", "kind_of_order_is_decided_in_this_method": false}, "notes_on_the_results": {"notes": ["Part of As 4p lies far down, among the s bands, which pull its lower mark down to −14.6 eV, and can pull its centre too, which comes out at −5.94 eV, so neither is given as a value.", "Within 1.5 eV of the Fermi level the density of states, per eV and atom and averaged over about 0.1 eV, is highest (1.28) at −1.35 eV. Within 1.5 eV of the Fermi level it is lowest (0.000) at +1.40 eV.", "The remaining notes are on the crystal's structure and ground state.", "The crystal's relaxation moved far from the starting structure.", "The crystal's strongest bonds, judged by their lengths, formed chains before its relaxation, and now form a three-dimensional network.", "The magnetic order is undecided, since the lowest states are too close to rank with confidence.", "The electrons with a U may settle in several states, and this is the lowest that a search found in this cell.", "The crystal comes out as a metal with its U, which suits insulators: a U favours moments, and an order of charges or orbitals that would open a gap can be missed."]}, "run_times": {"this_property": ["Our DFT code, r²SCAN+U+rVV10 single point with density of states (18 atoms, 150 k-points, 704-point k-mesh for the density of states, spin-polarised): 3.9 min on 16 vCPUs (Intel Xeon)."]}}